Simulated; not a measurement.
{"series": "Loss of I from MCpI3 as a radical, in the gas", "what_changes": "the central atom, M", "about": "These values are gathered from the members' own records, and the series may have further members that aren't given here. A pair of members is compared in the methods that have both. The methods disagree on it if two put it in opposite orders, each by more than any stated margin, and it's otherwise too close to tell if one is within that margin. Signs are counted likewise. A percentage is null where the mean size is within the margin. Agreement between methods doesn't show that they're right.", "quantities": [{"quantity": "the reaction's enthalpy at 298 K, in kJ/mol", "methods_and_checks": ["Single points, in Gaussian bases, on PBE0-D3(BJ) structures, with shared vibrational and spin–orbit terms. CCSD(T) is in a triple-zeta basis, with MP2's correction to quadruple zeta. A member may never have been made. The check that follows covers only the members that are marked as within it. On 30 measured transition metals' bond enthalpies (nearly all to F, Cl or methyl, and none of them to Zr or Hf), ωB97M-V is off by a mean of 18 kJ/mol (4.8%), and passes the marks that were set beforehand."], "members": [{"member": "TiCpI3", "note": "It's within the check. ωB97M-V's reaction energy is 55 kJ/mol below CCSD(T)'s 261 (both electronic), so the main value is unsure.", "ωB97M-V": 173.4, "PBE0-D3(BJ)": 208.0, "r²SCAN-D4": 229.1, "ωB97M(2)": 237.2, "CCSD(T)": 228.0}, {"member": "ZrCpI3", "ωB97M-V": 293.4, "PBE0-D3(BJ)": 310.5, "r²SCAN-D4": 308.7, "ωB97M(2)": 316.5, "CCSD(T)": 315.8}], "agreement": {"margin": 4.0, "all methods": {"on_each_member's_sign": {"agree": 2, "disagree": 0}, "on_each_pair's_order": {"agree": 1, "disagree": 0}}, "PBE0-D3(BJ) against ωB97M-V": {"on_each_member's_sign": {"agree": 2, "disagree": 0}, "on_each_pair's_order": {"agree": 1, "disagree": 0}, "mean_difference": 25.9, "mean_absolute_difference_as_percent_of_the_mean_size": 11.1, "mean_absolute_difference_in_changes_between_members_as_percent_of_their_mean_size": 14.6}, "r²SCAN-D4 against ωB97M-V": {"on_each_member's_sign": {"agree": 2, "disagree": 0}, "on_each_pair's_order": {"agree": 1, "disagree": 0}, "mean_difference": 35.5, "mean_absolute_difference_as_percent_of_the_mean_size": 15.2, "mean_absolute_difference_in_changes_between_members_as_percent_of_their_mean_size": 33.7}, "ωB97M(2) against ωB97M-V": {"on_each_member's_sign": {"agree": 2, "disagree": 0}, "on_each_pair's_order": {"agree": 1, "disagree": 0}, "mean_difference": 43.5, "mean_absolute_difference_as_percent_of_the_mean_size": 18.6, "mean_absolute_difference_in_changes_between_members_as_percent_of_their_mean_size": 33.9}, "CCSD(T) against ωB97M-V": {"on_each_member's_sign": {"agree": 2, "disagree": 0}, "on_each_pair's_order": {"agree": 1, "disagree": 0}, "mean_difference": 38.5, "mean_absolute_difference_as_percent_of_the_mean_size": 16.5, "mean_absolute_difference_in_changes_between_members_as_percent_of_their_mean_size": 26.8}}}, {"quantity": "the length of the bond that breaks, in Å", "methods_and_checks": ["Relaxed in PBE0-D3(BJ), in the DFT code. On 33 measured gas-phase bond lengths, PBE0-D3(BJ) is off by a mean of 0.009 Å (0.5%), and passes the marks that were set beforehand."], "members": [{"member": "TiCpI3", "PBE0-D3(BJ)": 2.591}, {"member": "ZrCpI3", "PBE0-D3(BJ)": 2.725}]}]}